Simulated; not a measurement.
{"formula": "Sr2CuFeO3S", "space_group": "P4/nmm", "property": "pair of antisites", "of": {"defect": "Cu and Fe on each other's sites", "charge": 0}, "method": {"name": "r²SCAN supercell, relaxed in a fixed cell", "program": "dft", "known_error": "It wasn't checked against measurement; in our tests larger cells changed it by up to 0.52 eV, and may change it by more where the two atoms aren't neighbours or leave their sites."}, "notes": ["Those differ slightly, which adds to the error of any difference between the runs, and can by itself fail a check.", "Two nearby atoms of unlike elements, from among Cu, Fe and Sr, were exchanged in an antiferromagnetic supercell of 128 atoms that repeats every 11.0 Å, and all atoms were relaxed in the fixed cell.", "Only the neutral defect was calculated, though in a crystal with a gap a charged one may cost less.", "An element's sites are numbered in the order in which the structure lists them.", "The remaining notes are on the crystal's structure and ground state.", "r²SCAN can choose the wrong magnetic order, or give one to a crystal that really has none."], "caution": "The crystal's structure or ground state is in some doubt; see the notes after the results.", "values": {"energy_to_exchange_two_nearby_atoms_eV": 2.22}, "structure": {"origin_choice": 2, "cell": {"a": 3.883, "c": 15.69}, "sites": [["Sr", "2c", 0.25, 0.25, 0.1842], ["Sr", "2c", 0.25, 0.25, 0.4118], ["Cu", "2a", 0.75, 0.25, 0], ["Fe", "2c", 0.25, 0.25, 0.6897], ["O", "2c", 0.25, 0.25, 0.5687], ["O", "4f", 0.75, 0.25, 0.2884], ["S", "2c", 0.25, 0.25, 0.9102]], "relaxed_in": "r²SCAN", "starting_structure": "a calculated one from the Materials Project"}, "ground_state": {"method": "r²SCAN", "program": "dft", "energy_above_hull_meV_per_atom": 0, "magnetic_order": "antiferromagnetic"}, "notes_on_the_results": {"notes": ["The cheapest pair that stays exchanged is Cu–Fe (5.24 Å), whose exchange takes 2.22 eV.", "The mean distance to the atoms that were nearest to each site goes from 2.40 to 2.35 Å with Fe on Cu's site (4 S) and from 1.96 to 2.03 Å with Cu on Fe's site (5 O, which end at 1.98 to 2.23 Å).", "The exchanged atoms' moments: Fe +3.1 μB, against +3.6 on its own site; Cu +0.5 μB, against +0.0 on its own site. Each is counted in a sphere whose size follows the atom's shortest bond, so part of a change can come from that. The crystal's gap in r²SCAN is 0.99 eV, and the swap leaves 1.0 empty states in it, about 0.7 eV above the valence band. Further empty levels lie down to about 0.2 eV under the conduction band.", "A learned potential (PET-OMat) gave DFT its first guesses, and found no other low minimum by pushing the atoms around this pair, leaving aside any in which it goes back. Also relaxed: Cu–Sr1 (5.22 Å), 2.19 eV higher. Cu–Sr1 (3.48 Å) doesn't count, since on relaxing one of the two atoms goes back to its own site. Further pairs were relaxed only with that potential, which puts Fe–Sr1 (3.38 Å), Fe–Sr2 (3.17 Å) and Cu–Sr2 (6.75 Å) higher, though it can misrank them.", "The remaining notes are on the crystal's structure and ground state.", "Without a U, the gap in r²SCAN of a compound with moments on an open d shell can be several times too narrow."]}, "run_times": {"this_property": ["The learned potential PET-OMat, relaxations of a supercell with an antisite pair, 2 runs (128 atoms): 1.7 min (5 defect positions) and 2.3 min (1 defect position) on 16 vCPUs.", "r²SCAN relaxation in a fixed cell, 3 runs (128 atoms, 8 k-points, spin-polarised): from 5.0 min (5 steps) to 11 min (17 steps) on 16 vCPUs, summing to 22 min.", "r²SCAN relaxation in a fixed cell, 2 runs (128 atoms, 8 k-points, spin-polarised): 10 s (5 steps) and 12 s (6 steps) on one H100 GPU.", "r²SCAN single point, 3 runs (128 atoms, spin-polarised): from 10 s (8 k-points) to 31 s (36 k-points) on one H100 GPU, summing to 61 s.", "r²SCAN single point, 4 runs (128 atoms, 8 k-points, spin-polarised): 2.6 to 5.6 min each on 16 vCPUs, summing to 16 min.", "r²SCAN single point, 2 runs (32 atoms, spin-polarised): 54 s (32 k-points) and 6.7 min (144 k-points) on 4 vCPUs.", "r²SCAN single point (128 atoms, 8 k-points, spin-polarised): 12 min on 16 vCPUs (AMD EPYC).", "Together these used 15 vCPU-hours and 84 s of an H100.", "Its runs, timed or not, include those on the perfect crystal."]}}